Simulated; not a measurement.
{"formula": "MgGeO3", "space_group": "R-3", "property": "Seebeck coefficient against doping and temperature", "of": {"carriers": "holes"}, "method": {"name": "Boltzmann equation at a constant relaxation time, on HSE06's bands with spin–orbit coupling, as our own script fitted them to its levels and r²SCAN's", "program": "The DFT code and BoltzTraP2 26.3.1"}, "notes": ["BoltzTraP2 interpolated the bands from 261 k-points that symmetry leaves distinct, and misses further points near the edges by about 3 meV.", "Each mass is that of one parabolic band with as many holes and the same conductivity or Seebeck coefficient.", "The values without an axis are for grains of all orientations side by side.", "While one sign of carrier conducts, the coefficient depends on how the relaxation time changes with energy, and not on its length. The second set of values has scattering in proportion to the density of states, which in doped crystals missed measurements by more, nearly always falling short, and sometimes had the wrong sign.", "Doping only moves the Fermi level in the static crystal's bands, which is crude at 10²¹ per cm³. Phonon drag and polarons are left out, and whether the crystal can be so doped or so heated isn't calculated.", "The remaining notes are on the crystal's structure and ground state.", "The measured crystal that matches it was made under high pressure, and may be only metastable at normal pressure.", "A real form can lie above another if it is made at high pressure or temperature. DFT can also misrank two forms, as r²SCAN puts rutile above anatase, and hcp Co above bcc.", "The gap in r²SCAN is typically 20 to 30% too narrow, by our tests."], "caution": "Some of these results are doubtful; see the notes after them.", "structure": {"cell": {"a": 4.943, "c": 13.749}, "sites": [["Mg", "6c", 0, 0, 0.1415], ["Ge", "6c", 0, 0, 0.3463], ["O", "18f", 0.0175, 0.3759, 0.9227]], "relaxed_in": "r²SCAN", "starting_structure": "a measured one from the Crystallography Open Database"}, "values": {"net_doping_per_cm3": [1e+18, 1e+19, 1e+20, 1e+21], "seebeck_coefficient_microvolt_per_K": {"300 K": [754, 555, 358, 171], "600 K": [847, 649, 451, 257], "900 K": [895, 696, 498, 302]}, "seebeck_coefficient_with_scattering_by_density_of_states_microvolt_per_K": {"300 K": [696, 498, 301, 114], "600 K": [790, 592, 394, 200], "900 K": [848, 650, 452, 257]}, "seebeck_coefficient_by_axis_microvolt_per_K": {"a": {"300 K": [744, 546, 348, 159], "600 K": [835, 636, 438, 244], "900 K": [887, 689, 490, 294]}, "c": {"300 K": [802, 604, 406, 219], "600 K": [884, 686, 488, 291], "900 K": [915, 716, 518, 320]}}, "conductivity_over_relaxation_time_1e18_per_ohm_m_s": {"300 K": [0.011, 0.11, 1.1, 9.7], "600 K": [0.0069, 0.069, 0.69, 6.5], "900 K": [0.0051, 0.051, 0.51, 4.9]}, "conductivity_over_relaxation_time_by_axis_1e18_per_ohm_m_s": {"a": {"300 K": [0.014, 0.14, 1.4, 12], "600 K": [0.0078, 0.078, 0.78, 7.2], "900 K": [0.0055, 0.055, 0.54, 5.2]}, "c": {"300 K": [0.0058, 0.058, 0.58, 5.8], "600 K": [0.0051, 0.051, 0.51, 5.1], "900 K": [0.0043, 0.043, 0.43, 4.2]}}, "fermi_level_below_the_valence_band_top_eV": {"300 K": [-0.17, -0.11, -0.05, 0.02], "600 K": [-0.41, -0.29, -0.17, -0.04], "900 K": [-0.66, -0.48, -0.3, -0.12]}, "conductivity_mass_in_electron_masses": {"300 K": [2.5, 2.5, 2.5, 2.9], "600 K": [4.1, 4.1, 4.1, 4.4], "900 K": [5.5, 5.5, 5.6, 5.8]}, "seebeck_mass_in_electron_masses": {"300 K": [7.5, 7.5, 7.5, 7.4], "600 K": [7.7, 7.7, 7.7, 7.7], "900 K": [7.4, 7.5, 7.5, 7.4]}, "highest_power_factor_over_relaxation_time_1e10_W_per_m_K2_s": {"300 K": 28, "600 K": 43, "900 K": 44}, "doping_at_that_power_factor_per_cm3": {"300 K": 1e+21, "600 K": 1e+21, "900 K": 1e+21}, "seebeck_coefficient_at_that_power_factor_microvolt_per_K": {"300 K": 171, "600 K": 257, "900 K": 302}, "gap_of_these_bands_eV": 5.93}, "ground_state": {"method": "r²SCAN", "program": "dft", "energy_above_hull_meV_per_atom": 9, "magnetic_order": "none"}, "notes_on_the_results": {"notes": ["The bands are r²SCAN's, corrected by a fit to HSE06's own levels at 49 k-points. Near the edges the fit misses a point that is left out of it by about 4 meV, on average.", "The bands have a gap of 5.93 eV, against a gap of 4.86 eV in r²SCAN with spin–orbit coupling.", "Within 0.3 eV of their top, the valence bands have maxima at a point near k = (0.28, −0.14, 0.04) (6 valleys), at a point near k = (0.15, 0.04, 0.01) (6 valleys, 0.10 eV lower), at the zone-boundary point k = (0, 0.5, 1) (3 valleys, 0.12 eV lower), at Γ (one valley, 0.18 eV lower) and further off at other points. Here k is in the reciprocal axes of the conventional cell. Valleys with a barrier of under 15 meV between them count as one.", "The highest power factor is sought among the dopings of 10¹⁷ to 10²¹ per cm³ that give the coefficient the carriers' own sign, and leave the Fermi level within 0.5 eV of the gap. At 300, 600 and 900 K it is still rising at one of those limits.", "The remaining notes are on the crystal's structure and ground state.", "The crystal lies 9 meV per atom above another structure of this formula, a measured one (COD 9000963) in space group C2/c."], "on_the_method": {"known_error": "In our only tests with gaps over 1 eV in r²SCAN, on three oxides and TiCoSb, whose gaps reach 2.2 eV, it fell short of all 14 measured coefficients, typically by a third."}}, "run_times": {"this_property": ["r²SCAN+SOC single point with band energies, 5 runs (10 atoms, 100 k-points): from 7 s (bands at 17 k-points) to 23 s (bands at 74 k-points) on 16 vCPUs (AMD EPYC), summing to 64 s.", "r²SCAN+SOC single point with band energies (10 atoms, 100 k-points, bands at 10 k-points): 26 s on 4 vCPUs (Intel Xeon).", "Gaussian-process model of a hybrid's correction to the bands, 3 runs: 1 to 2 s each on 4 vCPUs (AMD EPYC), summing to 5 s.", "HSE06+SOC single point with band energies, 2 runs (10 atoms, 50 k-points, light settings): 45 s (bands at 22 k-points) and 51 s (bands at 17 k-points) on 16 vCPUs (AMD EPYC).", "BoltzTraP2, band interpolation and Boltzmann transport (10 atoms, 10 bands, 261 irreducible k-points): 7 s on 4 vCPUs (AMD EPYC).", "BoltzTraP2, band interpolation and search for valleys (10 atoms, 10 bands, 261 irreducible k-points): 5 s on 4 vCPUs (AMD EPYC).", "Together these used 46 vCPU-minutes."]}}